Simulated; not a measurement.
{"formula": "HfTi2Ni4Sb4", "space_group": "I-42m", "property": "surface energy and band edges", "of": {"face": "(1 1 0)", "terminations": ["Ni, with Ti2Sb2 at 0.08 Å beneath it as cut", "HfNi2Sb2, with Ni at 2.02 Å beneath it as cut"]}, "method": {"name": "r²SCAN on a slab, with HSE06 for the band edges that are marked so", "program": "dft", "known_error": "In our tests on ten faces, ionisation energies were on average 0.4 eV off in HSE06 and 0.8 in r²SCAN, and up to 1.1 and 1.7 too low (MgO), and seven faces' affinities 0.3 and 0.4 eV off on average, and up to 0.9 and 1.2; the surface energy is untested."}, "notes": ["The slab has no spin, so any moment that Ni would take up at the face is left out.", "The band edges given are the crystal's own.", "The surface stress is rough: in our test on one face of a metal, it went from 0.8 to 1.9 N/m with the mesh and the thickness.", "The slab's two sides differ, so its energy and stress are their means, and any pair of numbers is in the order of the terminations.", "The slab is bare and stoichiometric. A learned potential (PET-OMat) chose its cut and starting positions, from which r²SCAN relaxed it, with its middle held. A reconstruction may have been missed.", "The values leave out spin–orbit coupling."], "caution": "Some of these results are doubtful; see the notes after them.", "structure": {"cell": {"a": 5.94, "c": 11.722}, "sites": [["Hf", "2a", 0, 0, 0], ["Ti", "4d", 0, 0.5, 0.25], ["Ni", "8i", 0.2403, 0.2403, 0.1323], ["Sb", "4c", 0, 0.5, 0], ["Sb", "4e", 0, 0, 0.263]], "relaxed_in": "r²SCAN", "starting_structure": "a calculated one from the Open Quantum Materials Database", "slab": {"atoms": 55, "thickness_A": 21.0, "surface_cell": {"a": 7.21, "b": 7.21, "gamma": 108.7}}}, "values": {"mean_surface_energy_J_per_m2": 1.65, "ionisation_energy_eV": [4.73, 4.67], "electron_affinity_eV": [3.94, 3.88], "ionisation_energy_hse06_eV": [4.69, 4.83], "electron_affinity_hse06_eV": [3.78, 3.93], "work_function_eV": [4.27, 4.21], "mean_tensile_surface_stress_averaged_over_directions_N_per_m": 1.1, "outer_atoms_move_out_from_slab_middle_A": [{"Ni": -0.28}, {"Ni": -0.19, "Sb": 0.13, "Hf": -0.11}]}, "ground_state": {"method": "r²SCAN", "program": "dft", "energy_above_hull_meV_per_atom": 6, "magnetic_order": "none"}, "notes_on_the_results": {"notes": ["The slab has no gap, because its faces have states of their own or charge passes between them. Moments or a larger reconstruction could open a gap and lower the energy.", "HSE06 was run on a mesh that is coarse for a slab with no gap, so its band edges are less sure.", "The cut breaks 8.1 Ni–Sb (2.50 to 2.61 Å), 8.1 Ti–Sb (2.97 Å), 4.1 Hf–Sb (2.97 Å), 4.1 Ti–Ni (2.51 Å) and 2.0 Hf–Ni (2.55 Å) bonds per nm², for the two new faces together.", "The remaining notes are on the crystal's structure and ground state.", "Without spin–orbit coupling, a narrow gap in r²SCAN of a compound of Sb, Te, Hg or Tl can be too wide as well as too narrow."]}, "run_times": {"this_property": ["The learned potential PET-OMat, first guess at the structure, which DFT may not use (11 atoms): 9 s on 4 vCPUs (Intel Xeon).", "The learned potential PET-OMat, screening and relaxations of candidate slabs, 3 runs (at most 128 atoms): from 51 s (1 face) to 4.1 min (12 faces) on 16 vCPUs, summing to 5.8 min.", "r²SCAN single point, 28 runs: from 20 s (33 atoms, 25 k-points, cell with vacuum) to 4.9 min (66 atoms, 50 k-points, cell with vacuum) on 16 vCPUs, summing to 41 min.", "r²SCAN single point, 7 runs: from 31 s (11 atoms, 128 k-points) to 71 s (11 atoms, 140 k-points) on 4 vCPUs (Intel Xeon), summing to 6.0 min.", "r²SCAN relaxation in a fixed cell, 17 runs (cell with vacuum): from 14 s (22 atoms, 16 k-points, 5 steps) to 3.5 min (55 atoms, 25 k-points, 4 steps) on 16 vCPUs, summing to 25 min.", "HSE06 single point with band energies (11 atoms, 75 k-points, bands at 6 k-points): 30 s on 16 vCPUs (AMD EPYC).", "r²SCAN single point with band energies, 2 runs (11 atoms, bands at 1 k-point): 18 s (75 k-points) and 23 s (5×5×5 k-mesh) on 4 vCPUs (Intel Xeon).", "r²SCAN single point with band energies, 2 runs (66 atoms, cell with vacuum): 2.6 min (12 k-points, bands at 17 k-points) and 6.8 min (50 k-points, bands at 18 k-points) on 16 vCPUs.", "HSE06 single point, 6 runs (cell with vacuum): from 71 s (22 atoms, 16 k-points) to 11 min (44 atoms, 6 k-points) on 16 vCPUs, summing to 26 min.", "Together these used 29 vCPU-hours.", "These runs were for 6 cuts of its faces together."]}}